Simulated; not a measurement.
{"formula": "In6S7", "space_group": "P2_1/m", "property": "an insulator's quasiparticle gap, as photoemission measures it", "method": {"name": "G₀W₀, starting from the crystal as relaxed in r²SCAN", "program": "dft", "settings": {"start": "r²SCAN"}, "as_run": ["G₀W₀ from r²SCAN, by the DFT code, on the structure that r²SCAN relaxed in the DFT code, with the screening's full dependence on frequency and without spin–orbit coupling or phonons."], "by_quantity": ["band gap, least direct gap: G₀W₀ from r²SCAN"], "in_general": "One step of many-body perturbation theory corrects a starting functional's band edges for screened exchange and correlation. Excitons, phonons and spin–orbit coupling, which usually lower absorption edges, are left out. Started from r²SCAN it averaged 0.1 eV above 24 simple solids' measured gaps, and started from HSE06 0.3, scattering by 0.2. From r²SCAN, shallow filled d levels left gaps too narrow, by 1.4 eV in CuCl and 0.5 in ZnO, probably partly because our basis is incomplete. The DFT code calculates the quasiparticle levels. Our own scripts extrapolate them in plane waves and k-points, interpolate the corrections onto the crystal's denser bands, and for heavy atoms may estimate spin–orbit coupling from its effect in r²SCAN."}, "notes": ["G₀W₀ from r²SCAN, by the DFT code, on the structure that r²SCAN relaxed in the DFT code, with the screening's full dependence on frequency and without spin–orbit coupling or phonons."], "caution": "Some of these results are doubtful; see the notes after them.", "values": {"band_gap_by_G₀W₀_from_r²SCAN_in_eV": 1.07, "least_direct_gap_by_G₀W₀_from_r²SCAN_in_eV": 1.07, "excess_of_the_least_direct_gap_over_the_band_gap_by_G₀W₀_from_r²SCAN_in_eV": 0}, "structure": {"cell": {"a": 9.168, "b": 3.906, "c": 17.39, "beta": 101.98}, "sites": [["In", "2e", 0.0239, 0.25, 0.1035], ["In", "2e", 0.0711, 0.25, 0.6238], ["In", "2e", 0.327, 0.25, 0.9689], ["In", "2e", 0.4719, 0.25, 0.7768], ["In", "2e", 0.6442, 0.25, 0.4531], ["In", "2e", 0.8172, 0.25, 0.6875], ["S", "2e", 0.1163, 0.25, 0.8485], ["S", "2e", 0.1671, 0.25, 0.4971], ["S", "2e", 0.2381, 0.25, 0.2286], ["S", "2e", 0.537, 0.25, 0.0894], ["S", "2e", 0.5583, 0.25, 0.5898], ["S", "2e", 0.7511, 0.25, 0.324], ["S", "2e", 0.8313, 0.25, 0.9675]], "relaxed_in": "r²SCAN", "starting_structure": "a measured one from the Crystallography Open Database"}, "notes_on_the_results": {"notes": ["Band gap by G₀W₀: 1.07 eV, direct, at the zone-boundary point k = (0, 0, 0.5). Here k is in the reciprocal axes of the conventional cell.", "In r²SCAN, G₀W₀'s two edge states lie 0.47 eV apart. With bare exact exchange in place of r²SCAN's exchange and correlation they would lie 5.0 eV apart, so screening takes back 3.9 eV. The quasiparticles' weights Z are 0.77 at the top and 0.78 at the bottom.", "Convergence: 10 k-points, with the screening and the empty bands cut off at 100 eV, give an unconverged 1.02 eV. Extrapolating the mesh, from 6 and 10 points, changes that by −0.01 eV. Extrapolating the basis, by runs with harder PAW files and cutoffs of up to 260 eV on a coarser mesh, and by a remainder that is fitted to higher cutoffs in small cells, changes it by +0.06 eV. An edge lies between the mesh's points, where the correction is interpolated. The numerical error is about ±0.06 eV, mostly from the basis.", "Spin–orbit coupling changes r²SCAN's gap by under 0.02 eV."], "on_the_method": {"caveats": ["An edge lies between the mesh's points, where the correction is interpolated. The numerical error is about ±0.06 eV, mostly from the basis."], "uncertainty_of_the_calculation": {"band gap": "0.06 eV"}}}, "run_times": {"this_calculation": ["G₀W₀@r²SCAN quasiparticle energies with their ground state, 3 runs (26 atoms): from 37 s (6 k-points, 1,503 bands, 100 eV screening cutoff) to 82 s (2 k-points, 3,100 bands, 165 eV screening cutoff) on 16 vCPUs, summing to 3.2 min.", "G₀W₀@r²SCAN quasiparticle energies with their ground state, 2 runs (26 atoms, 2 k-points): 42 s (1,503 bands, 100 eV screening cutoff) and 71 s (1,656 bands, 105 eV screening cutoff) on 4 vCPUs (AMD EPYC).", "G₀W₀@r²SCAN quasiparticle energies with their ground state (26 atoms, 2 k-points, 5,967 bands, 260 eV screening cutoff): 2.6 min on 60 vCPUs (AMD EPYC).", "r²SCAN single point with band energies (26 atoms, 48 k-points, bands at 6 k-points): 7 s on 16 vCPUs (AMD EPYC).", "r²SCAN+SOC single point with band energies (26 atoms, 24 k-points, with a search for the band edges over many further k-points): 24 s on 16 vCPUs (AMD EPYC).", "Together these used 3.8 vCPU-hours."]}}